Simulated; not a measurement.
{"formula": "Ni2Cu3Zn3", "space_group": "P-62m", "property": "relaxed structure and formation energy", "method": {"name": "r²SCAN", "program": "dft", "known_error": "On alloys and other crystals with few anions or none in our tests, it missed measured formation enthalpies by 0.05 eV per atom and volumes by 1.5% on average. Its competing phases and elements may have used any of our builds. Put on one zero, their energies agreed within 0.13 meV per atom in nine of ten, but about one magnetic run in fifty ended in another state."}, "notes": ["A learned potential took the relaxation's first steps, and DFT finished it. No distortion of lower symmetry was looked for, except any that an order of spins or orbitals brings, so the crystal may be unstable against one.", "The hull is built from a list of measured and predicted phases of these elements, in the same method. Most of those were relaxed by a learned potential and then loosely by DFT, which in a few left the potential's cell as it was.", "In our tests the cohesive energies of 22 transition metals missed by 0.4 eV per atom on average, and a compound carries its elements' errors in proportion.", "The states at the Fermi level are averaged over about 0.1 eV.", "The formation energy is relative to ferromagnetic fcc Ni, fcc Cu and hcp Zn."], "values": {"formation_energy_eV_per_atom": -0.065, "energy_above_hull_meV_per_atom": 100, "cohesive_energy_eV_per_atom": 3.24, "band_gap_eV": 0.0, "states_at_fermi_level_per_eV_per_atom": 0.33, "unenhanced_sommerfeld_coefficient_mJ_per_K2_per_mol_of_atoms": 0.77, "density_g_per_cm3": 8.63, "volume_Å3_per_atom": 12.13, "magnetic_order": "none", "dimensions_of_bonding": 3, "is_polar": false, "nearest_neighbours_Å": {"Ni–Zn": 2.41, "Ni–Cu": 2.58}, "neighbours": {"Ni": "6 Zn at 2.41 Å, 3 Cu at 2.58 Å and 2 Ni at 2.60 Å", "Cu": "2 Ni at 2.58 Å, 6 Zn (4 at 2.58 and 2 at 2.80 Å) and 4 Cu (2 at 2.60 and 2 at 2.66 Å)", "Zn": "4 Ni at 2.41 Å, 6 Cu (4 at 2.58 and 2 at 2.80 Å) and 2 Zn at 2.60 Å"}, "lowest_mixture_of_other_formulas": [{"formula": "Cu3Zn", "space_group": "Pm-3m", "share_of_atoms": 0.5, "formation_energy_eV_per_atom": -0.076, "structure_is_by_analogy": true}, {"formula": "NiZn", "space_group": "P4/mmm", "share_of_atoms": 0.5, "formation_energy_eV_per_atom": -0.254, "structure_is_from": "the Materials Project"}], "energy_above_that_mixture_meV_per_atom": 100}, "structure": {"cell": {"a": 6.568, "c": 2.597}, "sites": [["Ni", "2c", "1/3", "2/3", 0], ["Cu", "3f", 0.2337, 0, 0], ["Zn", "3g", 0.6107, 0, 0.5]], "relaxed_in": "r²SCAN", "before_relaxation": {"source": "a calculated one from the Alexandria database", "space_group": "P-62m", "cell": {"a": 6.662, "c": 2.643}, "sites": [["Ni", "2c", "1/3", "2/3", 0], ["Cu", "3f", 0.2346, 0, 0], ["Zn", "3g", 0.6115, 0, 0.5]]}}, "notes_on_the_results": {"notes": ["Another structure of this formula, one from Alexandria in space group Pmmm, lies 76 meV per atom below the crystal. That structure has a formation energy of −0.142 eV per atom and 11.7 Å³ per atom, and is listed with 8 atoms in its primitive cell. On its own mesh of k-points, that structure's gap is zero in r²SCAN.", "No lower state came from starting with parallel or opposed spins."]}, "run_times": {"relaxation_and_ground_state": ["The learned potential PET-OMat, first guess at the structure, which DFT may not use (8 atoms): 8 s on 4 vCPUs (Intel Xeon).", "r²SCAN single point, 11 runs: from 14 s (8 atoms, 378 k-points, light settings) to 51 s (16 atoms, 189 k-points, spin-polarised, light settings) on 4 vCPUs (Intel Xeon), summing to 4.6 min.", "r²SCAN single point, 2 runs (16 atoms, spin-polarised, light settings): 51 s (252 k-points) and 58 s (324 k-points) on 16 vCPUs (Intel Xeon).", "r²SCAN relaxation (8 atoms, 504 k-points, 6 steps): 37 s on 4 vCPUs (Intel Xeon).", "r²SCAN single point with band energies (8 atoms, 540 k-points, bands at 200 k-points): 39 s on 4 vCPUs (Intel Xeon).", "Together these used 53 vCPU-minutes."]}}